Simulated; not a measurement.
{"reaction": "[Pb(H₂O)₆]²⁺ + C₂O₄²⁻ ⇌ [Pb(C₂O₄)(H₂O)₃] + 3 H₂O", "what": "Binding of C₂O₄²⁻, to give Pb(II) with 1 × oxalate, at a net charge of 0", "ligand": {"name": "oxalate", "as_a_neutral_molecule": "C₂H₂O₄", "SMILES_without_its_movable_protons,_and_with_its_donors_numbered": "[O-:1]C(=[O:2])C([O-:3])=[O:4]"}, "about": "An equilibrium in water at 25 °C and infinite dilution, of the sort that decides what wet etches, cleans and polishes dissolve and keep in solution. A complex here has one central atom, and is given in its lowest form found, with whatever number of bound waters that has. Ions and ligands are crossed to fill series, so many of these species would really precipitate, polymerise or react further, or form too slowly to be seen, and none of that is considered.", "series": ["Binding of C₂O₄²⁻, to give M(II) with 1 × oxalate, at a net charge of 0", "Binding of L, with a charge of −2, to give Pb(II) with 1 × L, at a net charge of 0", "Binding of C₂O₄²⁻, to give Pb(II) with n × oxalate, at a net charge of +2 − 2n"], "method": {"solvent": "There are two models of the water, both inside a continuum. The fuller one gives each solute 12 explicit outer waters, beyond any that are bound to its centre. The other has no outer waters. The continuum has no hydrogen bonds, and hydrates small or highly charged ions too weakly, so without outer waters a reaction that neutralises charge is often too favourable by many powers of ten.", "structures": "The learned potential OrbMol-v2, with a cheap continuum and corrections from DFT, searched the number of bound waters, the donors, the protons' places, the shape and the conformation. The lowest forms were then relaxed in B3LYP-D4 by PySCF, in C-PCM water with SMD's radii, with def2-SVP on H to F, def2-TZVP on heavier atoms (less the main groups' f functions), and diffuse functions on N, chalcogens and halogens. They were ranked by their free energy in ωB97M-V, the main method, less 8 kJ/mol for each bound water, which is our estimate of its gain from outer waters. The lowest was given outer waters, as were any close second and any likely form with one or two more bound waters, which may last only among outer ones. The lowest of those was then taken, by that method and the potential's vibrations, or by DFT's own where those were in doubt. It's used in every method. The model with no outer waters uses the form from which that cluster was begun, which needn't be its own lowest. Except under its clusters, a species is described below as it is with no outer waters.", "outer_waters": "The learned potential searched about 250 arrangements of the outer waters on that form, and B3LYP-D4 relaxed the whole of the likeliest cluster in which the solute keeps its protons and ligands. Its vibrations are from one-sided differences of DFT's forces, less the potential's estimate of their anharmonic error. A solute X has the chemical potential of X(H₂O)₁₂, less that of (H₂O)₁₂ at a twelfth of the liquid's concentration. One minimum so stands for the liquid's many arrangements. Bound waters may come off as it relaxes, which leaves more than 12 outer ones, and those further ones are subtracted at water's own chemical potential. The solute's conformation isn't searched again among the waters, so it may keep an inner hydrogen bond that they would really open. A free ligand, or an ion with only water's ligands, usually has the mean of two or three independent searches. Any CCSD(T) value with outer waters is ωB97M-V's, plus what CCSD(T) changes in the reaction without them, in which each proton is for this counted as H₃O⁺ less H₂O. There is none if a species has another form among the waters.", "free_energies": "All methods share the terms for nuclear motion: a rigid rotor with B3LYP-D4's unscaled harmonic vibrations, from differences of its forces, with Grimme's free-rotor entropy for modes under about 100 cm⁻¹. Small imaginary wavenumbers, which waters' nearly free turns often give, count as real. The terms include the spin's multiplicity and the symmetry number, which for a complex and its clusters is that of its donors on the nearest ideal polyhedron, halved if it's chiral and its ligand isn't. A linear complex has the whole molecule's, if that is larger. Other forms, conformers and orbital degeneracy aren't counted. Solutes are at 1 mol/L, and water is the pure liquid.", "energies": "Final energies are single points by PySCF, in the def2-TZVPD basis with density fitting, in SMD's continuum of water at 25 °C, with SMD18's radii for Br and I and at least 2 Å for each metal. Elements past Kr have def2's scalar-relativistic core potentials, and there is no other relativity, no spin–orbit coupling and no counterpoise correction. The second continuum is C-PCM, with 1.2 times the van der Waals radii (1.32 Å for H, and at least 2.4 Å for metals) and no surface tensions. The values in a vacuum are on the same structures. There most ions with two or more negative charges don't bind their last electrons, which only the basis holds in. CCSD(T) is a composite estimate of its basis limit in a vacuum, with ωB97M-V's solvation energy added: Hartree–Fock in quadruple zeta, MP2's correlation extrapolated from triple and quadruple zeta (both by PySCF), and Psi4's DLPNO-CCSD(T) less its local MP2 in triple zeta, with its normal cut-offs, but for a tight one on pairs and looser ones on triples. The bases are jun-cc-pV(n+d)Z for H, B to F and Al to Cl, cc-pwCVnZ for the d block, and aug-cc-pwCVnZ less its highest diffuse shell for the heavier p block, with core potentials from Cu on. The d block's outer cores and the heavier p block's d shells are correlated, and other cores are frozen. On 14 small reactions of ours, the local approximation was 0.014 eV (0.6% of their mean size) from canonical CCSD(T) on average, and at most 0.04 eV (3%), and bound every complex a little too weakly.", "water": "With outer waters, a water molecule's chemical potential is the step from (H₂O)₁₂ to (H₂O)₁₃, by the means of about 16 searches of each. Without them, it's that of one molecule in the continuum, at 55.34 mol/L.", "properties": "Charges, spins and Wiberg's bond orders are of ωB97M-V's orbitals in SMD, in intrinsic atomic orbitals that are built on the free atoms' Hartree–Fock orbitals. The frontier levels are that calculation's too, where the lowest empty one is often a diffuse state, and the dipole is about the centre of mass.", "tests": "Of 464 species that were searched again with twice the starts, 13 came out over 14 kJ/mol lower with outer waters, which is 2.5 powers of ten in a constant, and 13 as much higher. The largest fall was 25 kJ/mol. Of 925 searches of outer waters on ions that had several, 1 ended over 25 kJ/mol above their middle one, or the lower of two. Such a stray is left out, but wouldn't be noticed in a complex with a ligand, which nearly always has only one. In 189 reactions with no outer waters, ωB97M-V/def2-QZVPPD was 2.9 kJ/mol from the main method on average (4.2% of their free energies' mean size). In 189 reactions with no outer waters, ωB97M-V by Psi4 was 0.9 kJ/mol from the main method on average (1.3% of their free energies' mean size).", "runs": "The runs below include those on rival forms, whose warnings needn't apply to the forms that are used."}, "results": [{"model": "with 12 outer waters", "equation": "[Pb(H₂O)₆]²⁺ + C₂O₄²⁻ ⇌ [Pb(C₂O₄)(H₂O)₃] + 3 H₂O", "known_error": "Against 553 binding constants that were measured, or follow from measured constants, ωB97M-V's values with 12 outer waters were 2.5 powers of ten off on average (50% of their mean size), with a mean error of +1.8. The other methods' average misses were: PBE0-D3(BJ) 3.3, r²SCAN-D4 2.9, CCSD(T) 2.5 (on 131). Between like-charged cases that differ only in the ion or the ligand, the 2741 changes were off by 67% of their measured mean size, and 92% of the 1754 of a power of ten or more had the right sign. Within one oxidation state, the 2708 changes were off by 67% of their measured mean size, and 92% of the 1736 of a power of ten or more had the right sign. The check of ωB97M-V, whose marks were 2 powers of ten, 50% and 85%, was missed. For the 172 with a ligand that we class, like this one, as binding by two donors, the mean error was +2.3, with a standard deviation of 1.8. For the 77 with this case's charges, the mean error was +2.1, with a standard deviation of 2.1. For the 24 with this ion, the mean error was +0.6, with a standard deviation of 2.6. For the 9 with this ligand, the mean error was +1.9, with a standard deviation of 1.5.", "scatter": "Independent searches of one solute's outer waters scatter by about 6 kJ/mol, which here is a standard deviation of about 1.4 in the value.", "log₁₀ K of binding": {"ωB97M-V": 7.5, "PBE0-D3(BJ)": 7.9, "r²SCAN-D4": 8.1}, "agreement": "The 3 methods agree in sign, and span 0.6, or 8% of ωB97M-V's value. They share the structures and the model of the water, whose errors aren't in that spread."}, {"model": "with no outer waters", "equation": "[Pb(H₂O)₆]²⁺ + C₂O₄²⁻ ⇌ [Pb(C₂O₄)(H₂O)₂] + 4 H₂O", "known_error": "Against 553 binding constants that were measured, or follow from measured constants, ωB97M-V's values with no outer waters were 9.3 powers of ten off on average (185% of their mean size), with a mean error of +9.3. The other methods' average misses were: PBE0-D3(BJ) 10.0, r²SCAN-D4 10.1, LC-ωPBE-D3(BJ) 10.4, CCSD(T) 9.1 (on 188). Between like-charged cases that differ only in the ion or the ligand, the 2741 changes were off by 121% of their measured mean size, and 93% of the 1754 of a power of ten or more had the right sign. Within one oxidation state, the 2708 changes were off by 120% of their measured mean size, and 93% of the 1736 of a power of ten or more had the right sign. The check of ωB97M-V, whose marks were 2 powers of ten, 50% and 85%, was missed. For the 172 with a ligand that we class, like this one, as binding by two donors, the mean error was +9.8, with a standard deviation of 4.6. For the 77 with this case's charges, the mean error was +10.2, with a standard deviation of 3.4. For the 24 with this ion, the mean error was +7.2, with a standard deviation of 5.2. For the 9 with this ligand, the mean error was +8.8, with a standard deviation of 1.9.", "log₁₀ K of binding": {"ωB97M-V": 16.0, "PBE0-D3(BJ)": 15.9, "r²SCAN-D4": 15.4, "LC-ωPBE-D3(BJ)": 17.1, "CCSD(T)": 19.2}, "agreement": "The 5 methods agree in sign, and span 3.8, or 24% of ωB97M-V's value. They share the structures and the model of the water, whose errors aren't in that spread.", "in_another_continuum": {"ωB97M-V in C-PCM": 21.6}}], "free_energy's_parts_kJ_per_mol": {"ωB97M-V energy in a vacuum": -1502.8, "ωB97M-V SMD solvation": 1471.8, "B3LYP-D4 nuclear motion, with spin and symmetry": -60.3, "total with no outer waters": -91.4, "ωB97M-V change to the model with outer waters": 48.3, "total with 12 outer waters": -43.0}, "species": [{"species": "[Pb(H₂O)₆]²⁺", "spin": "singlet", "coordination_number": 6, "shape": "distorted pentagonal pyramidal", "bonds_to_the_centre": [{"donor": "H₂O", "B3LYP-D4_lengths_Å": [2.496, 2.624, 2.641, 2.651, 2.682, 2.748], "ωB97M-V_bond_orders": [0.26, 0.2, 0.2, 0.19, 0.18, 0.15]}], "ωB97M-V_charges_e": {"Pb": 1.35, "H₂O, on average": 0.11}, "most_positive_proton": {"on": "O", "ωB97M-V_charge_e": 0.43, "B3LYP-D4_bond_length_Å": 0.972}, "ωB97M-V_levels_eV": {"highest filled": -10.929, "lowest empty": 0.47}, "ωB97M-V_dipole_D": 7.43, "ωB97M-V_SMD_solvation_energy_kJ_per_mol": -942.1, "CCSD_T1_diagnostic": 0.0107, "B3LYP-D4_zero_point_energy_kJ_per_mol": 370.8, "symmetry_number": 5, "searched": {"relaxations by the learned potential": 264, "constitutions ranked by DFT": 13, "forms that DFT began to relax": 8}, "other_forms": [{"form": "[Pb(H₂O)₅]²⁺", "spin": "singlet", "shape": "square pyramidal", "donors": {"H₂O": 5}, "free_energy_above_it_with_no_outer_waters_kJ_per_mol": {"ωB97M-V": -4.6, "PBE0-D3(BJ)": -6.3, "r²SCAN-D4": -2.1, "LC-ωPBE-D3(BJ)": -7.9}}, {"form": "[Pb(H₂O)₄]²⁺", "spin": "singlet", "shape": "seesaw", "donors": {"H₂O": 4}, "free_energy_above_it_with_no_outer_waters_kJ_per_mol": {"ωB97M-V": -4.3, "PBE0-D3(BJ)": -5.6, "r²SCAN-D4": 0.9, "LC-ωPBE-D3(BJ)": -10.1}}, {"form": "[Pb(H₂O)₃]²⁺", "spin": "singlet", "shape": "trigonal pyramidal", "donors": {"H₂O": 3}, "free_energy_above_it_with_no_outer_waters_kJ_per_mol": {"ωB97M-V": -1.7, "PBE0-D3(BJ)": -2.8, "r²SCAN-D4": 7.3, "LC-ωPBE-D3(BJ)": -9.8}}], "forms_compared_with_outer_waters": {"about": "Each is from its own search, and as DFT left it. Their free energies are by ωB97M-V and the learned potential's vibrations, and are unsure by about 10 kJ/mol. ", "forms": [{"form": "[Pb(H₂O)₆]²⁺", "spin": "singlet", "shape": "pentagonal pyramidal", "donors": {"H₂O": 6}, "free_energy_kJ_per_mol": 0}, {"form": "[Pb(H₂O)₅]²⁺", "spin": "singlet", "shape": "square pyramidal", "donors": {"H₂O": 5}, "free_energy_kJ_per_mol": 2}, {"form": "[Pb(H₂O)₇]²⁺", "spin": "singlet", "shape": "pentagonal bipyramidal", "donors": {"H₂O": 7}, "free_energy_kJ_per_mol": 9}]}, "its_clusters_with_outer_waters": [{"hydrogen_bonds_given_to_the_outer_waters": 11, "hydrogen_bonds_taken_from_them": 6, "ωB97M-V_charge_on_them_e": 0.38, "B3LYP-D4_bonds_to_the_centre_Å": {"H₂O": [2.484, 2.65, 2.679, 2.708, 2.711, 2.745]}, "ωB97M-V_chemical_potential_less_that_with_no_outer_waters_kJ_per_mol": 3.3}, {"its_form_in_this_cluster": {"form": "[Pb(H₂O)₅]²⁺", "spin": "singlet", "shape": "square pyramidal", "donors": {"H₂O": 5}}, "hydrogen_bonds_given_to_the_outer_waters": 10, "hydrogen_bonds_taken_from_them": 4, "ωB97M-V_charge_on_them_e": 0.47, "B3LYP-D4_bonds_to_the_centre_Å": {"H₂O": [2.477, 2.546, 2.612, 2.627, 2.678]}, "ωB97M-V_chemical_potential_less_that_with_no_outer_waters_kJ_per_mol": 5.2}]}, {"species": "C₂O₄²⁻", "spin": "singlet", "ωB97M-V_most_negative_donor's_charge_e": -0.78, "ωB97M-V_levels_eV": {"highest filled": -8.676, "lowest empty": 1.176}, "ωB97M-V_dipole_D": 0.0, "ωB97M-V_SMD_solvation_energy_kJ_per_mol": -932.7, "CCSD_T1_diagnostic": 0.0196, "B3LYP-D4_zero_point_energy_kJ_per_mol": 61.3, "symmetry_number": 4, "searched": {"relaxations by the learned potential": 176, "constitutions ranked by DFT": 1, "forms that DFT began to relax": 2}, "its_clusters_with_outer_waters": [{"hydrogen_bonds_given_to_the_outer_waters": 0, "hydrogen_bonds_taken_from_them": 8, "ωB97M-V_charge_on_them_e": -0.58, "ωB97M-V_chemical_potential_less_that_with_no_outer_waters_kJ_per_mol": -24.8}, {"hydrogen_bonds_given_to_the_outer_waters": 0, "hydrogen_bonds_taken_from_them": 8, "ωB97M-V_charge_on_them_e": -0.53, "ωB97M-V_chemical_potential_less_that_with_no_outer_waters_kJ_per_mol": -19.6}, {"hydrogen_bonds_given_to_the_outer_waters": 0, "hydrogen_bonds_taken_from_them": 8, "ωB97M-V_charge_on_them_e": -0.59, "ωB97M-V_chemical_potential_less_that_with_no_outer_waters_kJ_per_mol": -25.5}]}, {"species": "[Pb(C₂O₄)(H₂O)₂]", "spin": "singlet", "coordination_number": 4, "shape": "distorted seesaw", "bonds_to_the_centre": [{"donor": "carboxyl O of C₂O₄", "B3LYP-D4_lengths_Å": [2.362, 2.417], "ωB97M-V_bond_orders": [0.35, 0.31]}, {"donor": "H₂O", "B3LYP-D4_lengths_Å": [2.503, 2.648], "ωB97M-V_bond_orders": [0.26, 0.19]}], "ωB97M-V_charges_e": {"Pb": 1.36, "C₂O₄": -1.6, "H₂O, on average": 0.12}, "most_positive_proton": {"on": "O", "ωB97M-V_charge_e": 0.43, "B3LYP-D4_bond_length_Å": 0.972}, "ωB97M-V_levels_eV": {"highest filled": -9.737, "lowest empty": 0.544}, "ωB97M-V_dipole_D": 24.29, "ωB97M-V_SMD_solvation_energy_kJ_per_mol": -279.8, "CCSD_T1_diagnostic": 0.0175, "B3LYP-D4_zero_point_energy_kJ_per_mol": 189.0, "symmetry_number": 0.5, "searched": {"relaxations by the learned potential": 660, "constitutions ranked by DFT": 86, "forms that DFT began to relax": 17}, "other_forms": [{"form": "[Pb(C₂O₄)(H₂O)₃]", "spin": "singlet", "shape": "square pyramidal", "donors": {"carboxyl O of C₂O₄": 2, "H₂O": 3}, "free_energy_above_it_with_no_outer_waters_kJ_per_mol": {"ωB97M-V": 5.2, "PBE0-D3(BJ)": 5.7, "r²SCAN-D4": 3.1, "LC-ωPBE-D3(BJ)": 7.3}}, {"form": "[Pb(C₂O₄)(H₂O)]", "spin": "singlet", "shape": "trigonal pyramidal", "donors": {"carboxyl O of C₂O₄": 2, "H₂O": 1}, "free_energy_above_it_with_no_outer_waters_kJ_per_mol": {"ωB97M-V": -1.2, "PBE0-D3(BJ)": -2.5, "r²SCAN-D4": 1.8, "LC-ωPBE-D3(BJ)": -4.8}}], "B3LYP-D4_harmonic_wavenumbers_cm⁻¹": "20 34 43 53 62 84 100 117 153 187 194 228 332 344 387 390 482 494 495 571 767 858 888 1318 1426 1567 1568 1643 1650 3742 3750 3822 3830", "B3LYP-D4_atoms_Å": "Pb 0.000 0.000 0.000; O 0.205 -2.332 -0.312; C -0.550 -2.929 -1.156; O -0.528 -4.143 -1.391; C -1.578 -2.029 -1.942; O -1.572 -0.784 -1.659; O -2.319 -2.575 -2.771; O 2.526 -0.565 0.561; O 1.284 0.231 -2.136; H 2.613 -1.533 0.536; H 0.734 0.574 -2.860; H 2.036 0.843 -2.071; H 2.742 -0.320 1.475", "forms_compared_with_outer_waters": {"about": "Each is from its own search, and as DFT left it. Their free energies are by ωB97M-V and the learned potential's vibrations, and are unsure by about 10 kJ/mol. ", "forms": [{"form": "[Pb(C₂O₄)(H₂O)₃]", "spin": "singlet", "shape": "square pyramidal", "donors": {"carboxyl O of C₂O₄": 2, "H₂O": 3}, "free_energy_kJ_per_mol": 0}, {"form": "[Pb(C₂O₄)(H₂O)₄]", "spin": "singlet", "shape": "octahedral", "donors": {"carboxyl O of C₂O₄": 2, "H₂O": 4}, "free_energy_kJ_per_mol": 11}]}, "its_clusters_with_outer_waters": [{"its_form_in_this_cluster": {"form": "[Pb(C₂O₄)(H₂O)₃]", "spin": "singlet", "shape": "square pyramidal", "donors": {"carboxyl O of C₂O₄": 2, "H₂O": 3}}, "hydrogen_bonds_given_to_the_outer_waters": 5, "hydrogen_bonds_taken_from_them": 5, "ωB97M-V_charge_on_them_e": 0.0, "B3LYP-D4_bonds_to_the_centre_Å": {"carboxyl O of C₂O₄": [2.417, 2.508], "H₂O": [2.547, 2.572, 2.719]}, "ωB97M-V_chemical_potential_less_that_with_no_outer_waters_kJ_per_mol": -6.9}], "the_first_cluster's_B3LYP-D4_atoms_Å": "Pb 0.000 0.000 0.000; O 1.296 -1.693 -1.138; C 0.841 -2.300 -2.165; O 1.389 -3.260 -2.727; C -0.518 -1.777 -2.743; O -1.152 -0.951 -2.015; O -0.880 -2.199 -3.856; O 2.247 0.103 1.248; O 1.133 1.365 -1.828; H 3.033 -0.071 0.674; H 0.506 2.082 -2.115; H 1.973 1.804 -1.520; H 2.330 1.052 1.494; O -2.508 1.084 -3.267; H -2.499 0.719 -4.180; H -2.095 0.352 -2.751; O 3.464 2.391 -0.931; H 3.183 2.675 -0.036; H 3.917 1.530 -0.775; O 3.575 -4.321 -1.431; H 2.787 -3.988 -1.928; H 3.334 -4.141 -0.502; O -0.723 3.069 -2.793; H -1.417 2.387 -3.000; H -1.140 3.672 -2.159; O -0.284 -2.261 1.483; H 0.616 -2.658 1.464; H -0.439 -2.024 2.411; O 2.331 -3.132 0.909; H 2.098 -2.573 0.127; H 2.957 -2.596 1.419; O 3.872 -1.291 -4.507; H 3.055 -0.738 -4.405; H 4.487 -0.740 -5.014; O 4.496 -0.117 -0.300; H 4.661 -0.835 -0.978; H 5.296 -0.085 0.245; O 2.439 2.861 1.661; H 1.584 3.320 1.696; H 2.962 3.244 2.383; O 4.989 -2.015 -2.104; H 4.544 -2.860 -1.855; H 4.581 -1.755 -2.966; O 1.577 0.148 -4.240; H 1.529 0.876 -4.877; H 1.439 0.573 -3.357; O -2.199 -0.481 -5.573; H -3.019 -0.893 -5.886; H -1.790 -1.150 -4.972"}], "run_times": ["a search by a learned potential (OrbMol-v2, with a cheap continuum), with single points by B3LYP-D4 in C-PCM water in PySCF, 3 runs (3 to 25 atoms): 18 to 259 s each on 8 vCPUs (AMD EPYC).", "relaxation of the likeliest forms by B3LYP-D4 in C-PCM water, in PySCF, 6 runs (13 to 25 atoms): 160 to 1,087 s each on 8 vCPUs (AMD EPYC, Intel Xeon).", "a search by a learned potential (OrbMol-v2, with a cheap continuum), with single points and forces by B3LYP-D4 in C-PCM water in PySCF (22 atoms): 365 s on 8 vCPUs (AMD EPYC).", "relaxation of the likeliest forms by B3LYP-D4 in C-PCM water, in PySCF, 2 runs (3 to 6 atoms): 17 to 27 s each on 4 vCPUs (AMD EPYC).", "vibrations by B3LYP-D4 in C-PCM water, in PySCF, 6 runs (3 to 13 atoms): 5 to 364 s each on 4 vCPUs (AMD EPYC, Intel Xeon).", "def2-TZVPD single points in PySCF, in four functionals in SMD water, and in ωB97M-V also in C-PCM and a vacuum, 16 runs (3 to 22 atoms): 11 to 700 s each on 4 vCPUs (AMD EPYC, Intel Xeon).", "vibrations by B3LYP-D4 in C-PCM water, in PySCF, 4 runs (13 to 19 atoms): 172 to 251 s each on 16 vCPUs (AMD EPYC, Intel Xeon).", "a search for forms with more bound waters by a learned potential (OrbMol-v2, with a cheap continuum), with single points by B3LYP-D4 in C-PCM water in PySCF, 2 runs (22 atoms): 85 to 118 s each on 8 vCPUs (AMD EPYC).", "a search of outer waters by a learned potential (OrbMol-v2, with a cheap continuum), 12 runs (42 to 58 atoms): 415 to 1,391 s each on 32 vCPUs (AMD EPYC, Intel Xeon).", "relaxation with outer waters by B3LYP-D4 in C-PCM water, in PySCF, 12 runs (42 to 58 atoms): 591 to 2,362 s each on 16 vCPUs (AMD EPYC, Intel Xeon).", "def2-TZVPD single points in PySCF, in three functionals in SMD water, 8 runs (42 to 55 atoms): 539 to 994 s each on 16 vCPUs (AMD EPYC, Intel Xeon).", "def2-TZVPD single points in PySCF, in three functionals in SMD water, 4 runs (52 to 58 atoms): 743 to 1,042 s each on 32 vCPUs (AMD EPYC, Intel Xeon).", "vibrations with outer waters by B3LYP-D4 in C-PCM water, in PySCF, 9 runs (42 to 55 atoms): 1,340 to 2,159 s each on 32 vCPUs (AMD EPYC, Intel Xeon).", "a search by a learned potential (OrbMol-v2, with a cheap continuum), with single points by B3LYP-D4 in C-PCM water in PySCF (19 atoms): 238 s on 16 vCPUs (Intel Xeon).", "a search by a learned potential (OrbMol-v2, with a cheap continuum), with single points and forces by B3LYP-D4 in C-PCM water in PySCF, 2 runs (22 to 25 atoms): 289 to 325 s each on 16 vCPUs (Intel Xeon)."]}